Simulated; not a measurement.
{"what": "The passage of one Cd atom through monolayer 1H-TaS₂ with O in place of one S of the upper face.", "series": ["Metals through monolayer 1H-TaS₂ with O in place of one S of the upper face (the metal changes)", "Cd through openings in monolayer 1H-TaS₂ (the opening changes)", "Cd through sheets with O in place of one chalcogen of the upper face (the sheet changes)"], "method": "Plane-wave PAW DFT in our DFT code, with a smooth cutoff about 540 eV, Gaussian smearing of 0.1 eV, a dipole correction and a search for lower electronic states at each minimum and top. Structures, and every value that names no other method, are from rev-vdW-DF2 on a shifted 2×2 k-mesh, at its own lattice constant. The values of r²SCAN+rVV10, RPBE are single points at those structures, and not their own minima or saddles. RPBE has no dispersion. In our tests r²SCAN+rVV10 made cells of this sheet magnetic with no guest, which is probably false and makes that method's values noisy. Each value under energies includes the change that rev-vdW-DF2 gave on a shifted 4×4 k-mesh. The periodic cell is neutral, with one guest, and the sheet free-standing, with no substrate, metal film or field. Energies are static, with no zero-point or thermal terms, and with collinear spin and no spin–orbit coupling.", "search": "The learned potential PET-MAD-S 1.6 proposed the structures: it dropped the atom on up to ten spots of each face (or of one, where they're alike) and put it at 16 random places in the sheet, all within 2.5 Å of the defect's middle, and relaxed 13 ways through, of which 3 had their minima relaxed in DFT. The minima and tops given here were then relaxed in rev-vdW-DF2, with every atom free and the cell fixed, the tops by a climbing elastic band. The atom was also dropped into the widest channel in rev-vdW-DF2 itself. The path is the lowest over all those hops, which may be joined through copies by symmetry. Hops that looked far lower than the highest weren't climbed. No path was tried on which the atom stays behind in place of one of the sheet's, so a lower route may exist. The landings and the path were chosen on the coarser k-mesh. In choosing the deepest minimum, three more within 0.15 eV of the lowest were also compared on the finer one.", "lab_check": "The barriers are unchecked, as we found no measured one for a metal's passage through a known opening. Against related measurements, mostly on supported sheets or bulk crystals, r²SCAN+rVV10 missed two of our marks. Taking a top under the free atom's energy plus 0.3 eV as passable, it gave 4 of 5 reported outcomes (3 of them inferred with DFT's help), but not the only one that was blocked, Au at bilayer silica. For K on graphene it gave a binding 46% (0.46 eV) stronger, and a height just over 7% lower, than those on graphite, against marks of 25% and 7%. It met our marks on 6 bond lengths in graphene's holes (1.2% off on average; 4 are EXAFS fits of N-doped carbon powders) and on adatoms' sites and magnetism (5 of 6 right, but not Co's site).", "known_errors": "The search can miss a lower path or minimum. A second one, with other random starts and twice the effort, moved 5 of 58 random cases' barriers by over 0.1 eV: one down by 0.4 eV (53%), and four up by 8 to 14%. Another learned potential led DFT to a barrier over 0.1 eV lower in 2 of 27 (by 4 to 5%), and to such a deeper minimum in 1 of 28 (by 7% of its binding). Cells about twice as large moved 10 barriers by 0.05 eV on average (1.5% of their mean, but 45% of the smallest), and their binding energies by up to 7%, though the cases that depend most on the k-mesh weren't among them. In 4 cases VASP, on the same structures, differed by up to 0.02 eV in the barrier (at most 8%) and up to 0.13 eV in the binding energy (29% of that one).", "definitions": "A minimum counts if the guest has pulled none of the sheet's atoms from its place and lies within 3.3 Å of the defect's axis, or else only where no other was found. A landing is the lowest such one that an atom dropped from that side relaxed into, which can lie within the sheet, or at which the proposed paths stopped at over 2.1 Å from the middle on that side, if the way from there has the same top. A barrier is the path's top over that landing, so it leaves out the energy to get away again afterwards. The binding energy is the free atom's and the empty sheet's, less that of the deepest minimum that counts, which needn't lie on the path. A height is over the sheet's middle plane, as that lies about the atom. The solid metal is hcp Cd.", "empty_sheet": {"cell": "Ta16O1S31", "unstrained_lattice_constant_A": 3.325, "faces_are_alike": false, "widest_straight_channel_radius_to_the_nuclei_A": 1.86, "cell_moment_muB": {"rev-vdW-DF2": 0.0, "r²SCAN+rVV10": 0.16, "RPBE": 0.0}, "work_function_of_the_upper_face_eV": 6.12, "about": "This is the lowest form that was found from starts near the plain cut. One whose atoms have hopped to other sites could be lower.", "largest_move_as_the_opening_relaxed_A": 0.2}, "free_atom_moment_muB": {"rev-vdW-DF2": 0.0, "r²SCAN+rVV10": 0.0, "RPBE": 0.0}, "energies": {"barrier_from_above_eV": {"rev-vdW-DF2": 3.97, "r²SCAN+rVV10": 3.92, "RPBE": 3.81}, "barrier_from_below_eV": {"rev-vdW-DF2": 4.03, "r²SCAN+rVV10": 3.98, "RPBE": 3.9}, "binding_energy_eV": {"rev-vdW-DF2": 0.49, "r²SCAN+rVV10": 0.73, "RPBE": 0.02}, "top_over_the_free_atom_eV": {"rev-vdW-DF2": 3.54, "r²SCAN+rVV10": 3.25, "RPBE": 3.88}, "deepest_minimum_over_the_solid_metal_eV": {"rev-vdW-DF2": 0.35}, "top_over_the_solid_metal_eV": {"rev-vdW-DF2": 4.38}, "deepest_minimum_over_an_adatom_on_the_perfect_sheet_eV": {"rev-vdW-DF2": 0.02, "r²SCAN+rVV10": -0.11, "RPBE": -0.01}, "top_over_an_adatom_on_the_perfect_sheet_eV": {"rev-vdW-DF2": 4.05, "r²SCAN+rVV10": 3.87, "RPBE": 3.89}}, "agreement": {"barrier_from_above": "The 3 functionals span 0.16 eV (4% of rev-vdW-DF2's value), and agree on the sign.", "binding_energy": "The 3 functionals span 0.71 eV (145% of rev-vdW-DF2's value), and agree on the sign.", "top_over_the_free_atom": "The 3 functionals span 0.63 eV (18% of rev-vdW-DF2's value), and agree on the sign."}, "rates": {"about": "log₁₀ of the passages a second of an atom at the upper landing, by Arrhenius's law with an assumed, and not calculated, attempt frequency of 10¹³ per second. It leaves out getting away on the far side, and the atom's leaving by easier ways.", "at_100_C": {"rev-vdW-DF2": -40.6, "r²SCAN+rVV10": -39.9, "RPBE": -38.5, "spread_in_decades": 2.2}, "at_400_C": {"rev-vdW-DF2": -16.7, "r²SCAN+rVV10": -16.3, "RPBE": -15.5, "spread_in_decades": 1.2}}, "landing_from_above": {"height_A": 3.31, "nearest_neighbours_A": {"O": [2.58], "S": [2.83, 2.83]}, "guest_hirshfeld_moment_muB": 0.15, "guest_bader_charge_e": 0.56, "largest_move_of_a_sheet_atom_A": 0.07, "cell_moment_muB": {"rev-vdW-DF2": 0.18, "r²SCAN+rVV10": 0.4, "RPBE": 0.4}, "work_function_of_the_upper_face_eV": 5.64}, "landing_from_below": {"height_A": -3.56, "nearest_neighbours_A": {"S": [2.75, 2.76, 2.79]}, "guest_hirshfeld_moment_muB": 0.22, "guest_bader_charge_e": 0.57, "largest_move_of_a_sheet_atom_A": 0.05, "cell_moment_muB": {"rev-vdW-DF2": 0.3, "r²SCAN+rVV10": 0.31, "RPBE": 0.58}, "work_function_of_the_upper_face_eV": 6.08}, "top_of_the_path": {"height_A": 2.17, "nearest_neighbours_A": {"O": [2.09], "S": [2.53, 2.6], "Ta": [2.99]}, "guest_hirshfeld_moment_muB": 0.0, "guest_bader_charge_e": 0.93, "sheet_bonds_opened": ["O–Ta from 2.07 to 4.47 Å", "S–Ta from 2.51 to 5.43 Å", "S–Ta from 2.48 to 4.13 Å", "S–Ta from 2.50 to 4.70 Å", "S–Ta from 2.47 to 3.44 Å"], "sheet_bonds_made": ["S–Ta from 5.45 to 2.68 Å", "S–Ta from 4.25 to 2.41 Å"], "largest_move_of_a_sheet_atom_A": 2.82, "cell_moment_muB": {"rev-vdW-DF2": 0.0, "r²SCAN+rVV10": 0.98, "RPBE": 0.0}, "work_function_of_the_upper_face_eV": 5.28, "energy_of_bending_the_sheet_alone_eV": 5.06}, "path": {"about": "From above to below, in rev-vdW-DF2, without the finer mesh. Energies count from the landing from above, and the images' include the smearing's entropy.", "steps": [{"minimum_eV": 0.0, "height_A": 3.31, "nearest_neighbours_A": {"O": [2.58], "S": [2.83, 2.83]}}, {"hop": "not climbed, as it looked far lower than the highest"}, {"minimum_eV": 0.05, "height_A": 3.27, "nearest_neighbours_A": {"O": [2.49], "S": [2.78, 2.96], "Ta": [3.4]}}, {"hop": "climbed", "top_eV": 3.74, "images_height_A": [3.27, 3.33, 3.58, 3.35, 2.79, 2.64, 2.78, 2.83, 2.86], "images_eV": [0.05, 0.02, 0.74, 2.48, 3.47, 3.62, 3.65, 3.76, 3.53], "images_cell_moment_muB": [0.9, 0.2, 0.0, 0.0, 0.0, 0.0, 0.0, 0.0, 0.0]}, {"minimum_eV": 3.52, "height_A": 2.86, "nearest_neighbours_A": {"O": [2.16], "S": [2.53], "Ta": [3.06]}}, {"hop": "climbed", "top_eV": 4.02, "images_height_A": [2.86, 2.86, 2.69, 3.01, 2.17, 0.6, 0.06, -0.99, -2.15], "images_eV": [3.53, 3.37, 3.89, 3.88, 4.02, 4.0, 3.93, 3.41, 2.93], "images_cell_moment_muB": [0, 0, 0, 0, 0, 0, 0, 0, 0], "its_dips_relaxed": [{"minimum_eV": 3.35, "height_A": 2.88, "nearest_neighbours_A": {"O": [2.14], "S": [2.47, 2.67], "Ta": [3.06]}}]}, {"minimum_eV": 2.92, "height_A": -2.15, "nearest_neighbours_A": {"S": [2.36, 2.36, 2.67]}}, {"hop": "climbed", "top_eV": 3.06, "images_height_A": [-2.15, -2.51, -2.62, -2.78, -2.91, -3.1, -3.29, -3.48], "images_eV": [2.93, 3.09, 2.76, 1.81, 0.78, 0.49, 0.24, -0.01], "images_cell_moment_muB": [0.0, 0.0, 0.0, 0.0, 0.0, 0.0, 0.0, 0.4]}, {"minimum_eV": -0.02, "height_A": -3.48, "nearest_neighbours_A": {"S": [2.68, 2.71, 2.77], "Ta": [3.55]}}, {"hop": "not climbed, as it looked far lower than the highest"}, {"minimum_eV": -0.04, "height_A": -3.54, "nearest_neighbours_A": {"S": [2.74, 2.76, 2.78]}}, {"hop": "not climbed, as it looked far lower than the highest"}, {"minimum_eV": -0.04, "height_A": -3.56, "nearest_neighbours_A": {"S": [2.75, 2.76, 2.79]}}], "crosses_this_far_from_the_axis_A": 1.6, "higher_paths_tops_eV": [4.28, 4.29]}, "structures": {"about": "Cartesian positions in Å, from rev-vdW-DF2, of the guest and of 24 of the sheet's atoms about its way.", "cell": [[13.302, 0.0, 0.0], [-6.651, 11.52, 0.0], [0.0, 0.0, 17.0]], "empty": ["Ta -1.56 0.92 -0.04", "O 0.02 -0.03 0.97", "S 0.00 0.00 -1.77", "S -1.64 2.83 1.54", "S -1.69 2.88 -1.56", "Ta 1.69 -4.79 0.03", "Ta -0.03 -1.82 -0.04", "S 1.62 -2.82 1.55", "S 1.64 -2.88 -1.55", "Ta 1.55 0.95 -0.03", "S 3.25 0.01 1.54", "S 3.32 0.02 -1.54", "Ta 0.03 3.80 -0.02", "S 1.65 2.83 1.56", "S 1.69 2.87 -1.58", "Ta 3.33 -1.94 -0.01", "Ta 5.00 0.95 0.03", "Ta 3.31 3.86 0.02", "S 4.96 2.87 1.59", "S -3.26 0.00 1.53", "S -3.33 0.02 -1.54", "Ta -3.29 -1.94 -0.02", "S -1.62 -2.84 1.56", "S -1.64 -2.90 -1.58"], "landing_from_above": ["Cd 1.10 -0.62 3.25", "Ta -1.55 0.91 -0.03", "O 0.04 -0.03 0.98", "S 0.00 0.00 -1.77", "S -1.64 2.82 1.54", "S -1.69 2.88 -1.54", "Ta 1.67 -4.82 0.03", "Ta -0.05 -1.84 -0.10", "S 1.63 -2.81 1.54", "S 1.65 -2.89 -1.55", "Ta 1.56 0.98 -0.10", "S 3.25 -0.02 1.53", "S 3.33 0.01 -1.54", "Ta 0.03 3.81 -0.02", "S 1.65 2.82 1.55", "S 1.69 2.89 -1.60", "Ta 3.35 -1.94 0.01", "Ta 5.02 0.98 0.03", "Ta 3.31 3.86 0.01", "S 4.96 2.89 1.59", "S -3.26 0.01 1.54", "S -3.33 0.03 -1.53", "Ta -3.30 -1.94 -0.02", "S -1.61 -2.83 1.55", "S -1.66 -2.90 -1.60"], "landing_from_below": ["Cd 1.84 -1.04 -3.58", "Ta -1.59 0.92 -0.04", "O 0.02 -0.02 0.94", "S -0.01 0.01 -1.78", "S -1.65 2.83 1.54", "S -1.70 2.88 -1.56", "Ta 1.68 -4.83 0.02", "Ta -0.05 -1.83 -0.03", "S 1.61 -2.83 1.53", "S 1.65 -2.89 -1.53", "Ta 1.55 0.96 -0.02", "S 3.26 0.01 1.53", "S 3.33 0.01 -1.52", "Ta 0.02 3.80 -0.02", "S 1.65 2.84 1.56", "S 1.69 2.87 -1.58", "Ta 3.36 -1.95 0.03", "Ta 5.04 0.97 0.03", "Ta 3.32 3.87 0.02", "S 4.96 2.88 1.59", "S -3.27 0.01 1.53", "S -3.34 0.03 -1.55", "Ta -3.29 -1.93 -0.02", "S -1.63 -2.85 1.56", "S -1.64 -2.90 -1.58"], "top_of_the_path": ["Cd 0.97 0.51 2.40", "Ta -1.68 0.85 -0.24", "O -0.44 -0.19 1.03", "S -0.19 -0.11 -1.85", "S -1.53 2.77 1.35", "S -1.69 2.88 -1.73", "Ta 1.70 -4.81 0.00", "Ta -0.20 -1.81 -0.13", "S 1.32 -2.92 1.64", "S 1.72 -2.73 -1.39", "Ta 3.82 1.01 1.64", "S 3.14 -0.84 2.92", "S 3.14 0.15 -0.47", "Ta -0.07 3.94 -0.25", "S 2.18 2.71 2.04", "S 1.62 2.79 -1.36", "Ta 3.27 -2.10 0.51", "Ta 5.30 1.28 -0.68", "Ta 3.32 3.95 -0.12", "S 5.13 3.00 1.28", "S -3.42 0.05 1.39", "S -3.44 0.03 -1.73", "Ta -3.47 -1.89 -0.15", "S -1.79 -2.90 1.41", "S -1.75 -2.91 -1.67"]}, "run_times": ["relaxation with rev-vdW-DF2 in our DFT code (3 atoms): 9 s on 8 vCPUs (AMD EPYC).", "starting structures, relaxed by the learned potential PET-MAD-S 1.6 (48 atoms): 43 s on 4 vCPUs (AMD EPYC).", "rev-vdW-DF2 relaxations in our DFT code, with searches for lower electronic states, 16 runs (48 to 49 atoms): 152 to 3,007 s each on 16 vCPUs (AMD EPYC, AMD EPYC 9755, Intel Xeon).", "a search for resting places and paths, by the learned potential PET-MAD-S 1.6 (49 atoms): 711 s on 8 vCPUs (Intel Xeon).", "rev-vdW-DF2 climbing elastic band in our DFT code, with a search for lower electronic states at its top, 5 runs (49 atoms): 1,025 to 4,207 s each on 16 vCPUs (AMD EPYC, AMD EPYC 9755, Intel Xeon).", "single points in our DFT code, with searches for lower electronic states, by rev-vdW-DF2, r²SCAN+rVV10, RPBE, 8 runs (1 to 49 atoms): 22 to 5,267 s each on 16 vCPUs (AMD EPYC, Intel Xeon, Intel Xeon 6975P-C).", "single points in our DFT code, with searches for lower electronic states, by rev-vdW-DF2 (48 atoms): 286 s on 16 vCPUs (Intel Xeon).", "rev-vdW-DF2 relaxation of the solid metal in our DFT code (2 atoms): 12 s on 8 vCPUs (AMD EPYC)."]}